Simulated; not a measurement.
{"formula": "Mn3FeTe6", "space_group": "R3", "property": "Bader charges", "method": {"name": "r²SCAN, with Bader's analysis of the density", "program": "our DFT code", "known_error": "In our tests on over 100 crystals, our DFT code's and VASP's mean charges of an element differed by 0.01 e in the median, and by about 0.3 e at most, in perchlorates, where our DFT code's match a calculation with all the electrons."}, "notes": ["A Bader charge is not an oxidation state: in a salt it's usually smaller, and in an alloy it also counts how the atoms share the space.", "Our own script averages the atoms' charges, and gives any maximum of the density on a bond between two like atoms of a non-metal or metalloid to those atoms.", "Electrons between the atoms, as in an electride, count as an atom's unless the density has a maximum there.", "The values leave out spin–orbit coupling.", "The remaining notes are on the crystal's structure and ground state.", "r²SCAN can give a metal moments that are too large, or that the real one lacks, and can choose the wrong order."], "structure": {"cell": {"a": 7.021, "c": 18.297}, "sites": [["Mn", "3a", 0, 0, 0], ["Mn", "3a", 0, 0, 0.1818], ["Mn", "3a", 0, 0, 0.5], ["Fe", "3a", 0, 0, 0.681], ["Te", "9b", -0.0156, 0.6524, 0.9246], ["Te", "9b", -0.0125, 0.3336, 0.423]], "relaxed_in": "r²SCAN", "starting_structure": "a calculated one from the Alexandria database"}, "values": {"mean_charges_e": {"Mn": 0.93, "Fe": 0.82, "Te": -0.6}, "mean_basin_volumes_Å3": {"Mn": 13.0, "Fe": 13.0, "Te": 34.7}}, "ground_state": {"method": "r²SCAN", "program": "our DFT code", "energy_above_hull_meV_per_atom": 72, "magnetic_order": "ferrimagnetic"}, "run_times": {"this_property": ["Our DFT code, r²SCAN single point with Bader charges (10 atoms, 7×7×7 k-mesh, spin-polarised): 42 s on 16 vCPUs (AMD EPYC)."]}}